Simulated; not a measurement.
{"formula": "ScCuAgGa", "space_group": "F-43m", "property": "plasma frequency and Fermi velocity", "method": {"name": "r²SCAN", "program": "The DFT code and BoltzTraP2 26.3.1", "known_error": "In our tests on 28 metals, its plasma frequencies missed the measured ones by 13% in the median and were mostly too high, most of all in the magnets Fe and FeSn, at 1.7 and 2.6 times the measured."}, "notes": ["BoltzTraP2 interpolated the bands from 120 irreducible k-points. The sums over the Fermi surface are at 300 K, without spin–orbit coupling. The plasma frequency is Drude's, unscreened. All electrons are taken to have one mean free path λ, which isn't calculated. Correlations that make electrons heavier are left out."], "structure": {"cell": {"a": 6.357}, "sites": [["Sc", "4a", 0, 0, 0], ["Cu", "4c", 0.25, 0.25, 0.25], ["Ag", "4d", 0.75, 0.75, 0.75], ["Ga", "4b", 0.5, 0.5, 0.5]], "relaxed_in": "r²SCAN", "starting_structure": "a calculated one from the Open Quantum Materials Database"}, "values": {"plasma_frequency_eV": 5.01, "rms_fermi_velocity_1e5_m_per_s": 6.77, "resistivity_times_mean_free_path_1e-16_ohm_m2": 13.8}, "ground_state": {"method": "r²SCAN", "program": "dft", "energy_above_hull_meV_per_atom": 116, "magnetic_order": "none"}, "notes_on_the_results": {"notes": ["On their own k-mesh, these sums have 0.34 states per eV and atom at the Fermi level."]}, "run_times": {"this_property": ["r²SCAN single point with band energies, 3 runs (4 atoms, 9×9×9 k-mesh): from 8 s (bands at 56 k-points) to 19 s (bands at 320 k-points) on 4 vCPUs (AMD EPYC), summing to 37 s.", "BoltzTraP2, band interpolation and Boltzmann transport, 2 runs (4 atoms, 4 bands): 8 s (120 irreducible k-points) and 10 s (56 irreducible k-points) on 4 vCPUs (AMD EPYC).", "Together these used 3.7 vCPU-minutes."]}}